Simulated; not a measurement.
{"material": "amorphous B₀.₈Hf₀.₂O₁.₆ on monolayer MoTe₂", "family": "amorphous insulators on monolayer channels", "design": {"channel": "MoTe2", "host": "B", "guest": "Hf", "share": 0.2, "nitrogen": 0}, "what": "one periodic stack of amorphous B₀.₈Hf₀.₂O₁.₆ and monolayer MoTe₂, with two interfaces", "formula": "Hf13Mo12B52H8O108Te24", "method": "A stack is periodic, with one perfect trigonal prismatic sheet of 12 formula units between the two faces of a film of the insulator. The film was melted and quenched alone by the learned potential PET-MAD, with every mass set to 25 u, and four hydrogens on each face, which extra anions balance (two H₂O in an oxide). Restraints kept it within 21 Å, the anions apart, and each hydrogen on an anion near its face. That potential, with D3's dispersion, laid the sheet on the film and set the stack's height. Then r²SCAN+rVV10 relaxed its atoms for up to about eight steps at Γ, and r²SCAN at one other k-point lined up the sheet and the film's middle by the potentials at their atoms. The insulator's edges are medians over 6 cells of the glass alone, which PET-MAD quenched and r²SCAN relaxed. They are from PBE0 with 1/ε∞ of exact exchange, in one snapshot of PET-MAD's zero-point and 300 K vibrations. The sheet is cut from the 2H crystal, as r²SCAN+rVV10 relaxes that. Its edges are the free sheet's in HSE06, each moved as spin–orbit coupling moves r²SCAN's. The code is our DFT code, but for the crystal, the spin–orbit shifts and the glass's ε∞, which are VASP's.", "check_against_measurements": {"summary": "This method failed its check, against 20 barriers for holes by photoemission on MoS₂ and WS₂ of one or more layers. A change of insulator was 1.31 eV off (root mean square), where 0.5 was allowed and predicting no change gives 1.28. The values were 1.0 eV off, and the worst, one each of TiO₂ and ZnO, 2.5 eV. Three changes of channel on silica were 0.95 eV off, against 0.57. Six conduction edges by internal photoemission were from 0.4 eV too low to 1.4 eV too high. These figures are from before hydrogen was tethered to the anions in the melt. The channel's gap, which the barrier for electrons subtracts, is unchecked, as are the density, the permittivity and the bonds.", "properties": {}}, "caveats": ["The barriers rest on the dipoles of the film's faces, which the potential and the assumed amount of hydrogen set, and the standard errors leave that out. The potential feels no long-range field, and nothing keeps a film unpolarised. So a stack's barriers are for the film's middle, between faces whose own can differ by 2 eV. An insulator that is grown on a sheet may meet it quite differently, and its screening of the sheet's gap isn't included.", "A stack has a gap if r²SCAN gives it over 0.3 eV at its one k-point. The others are averaged in, and the mean is unsound if they are the majority.", "By our own rule, a cell is partly crystallised if its cations' strongest Bragg peak is over half a perfect crystal's. Glassy ones have 0.15 to 0.4 of it, and some lie between.", "The hybrid's gaps of these glasses can miss those of real films by about 2 eV either way. Silica's is 9.9 eV against a measured 8.9 (Afanas'ev and Stesmans, 2000).", "The quick quench leaves defects in some films, such as molecules of water, or silicon with under four anions."], "this_stack": {"electron_barrier_ev": 2.492, "hole_barrier_ev": 5.172, "r2scan_gap_at_one_k_point_ev": 1.528}, "mean_of_all_stacks": {"electron_barrier_ev": 2.678, "hole_barrier_ev": 4.985, "percent_with_a_gap": 100.0}, "partly_crystallised": false, "strongest_bragg_peak_of_the_cations": 0.14, "closest_pair_across_without_hydrogen": {"atoms": "Te–B", "angstrom": 3.24}, "hydrogens_on_no_anion": 0, "oxygens_with_two_or_more_hydrogens": 0, "quench_ps": 14.7, "structure_from_learned_potential": {"lattice_angstrom": [[12.271, 0.0, 0.0], [-6.135, 10.627, 0.0], [0.0, 0.0, 27.018]], "sites_fractional": [["Mo", 0.1645, 0.6785, 0.0527], ["Te", 0.8315, 0.346, 0.9856], ["Te", 0.831, 0.3451, 0.1186], ["Mo", 0.3325, 0.0124, 0.0522], ["Te", 0.9977, 0.6783, 0.986], ["Te", 0.9974, 0.6786, 0.119], ["Mo", 0.1647, 0.1788, 0.0519], ["Te", 0.8306, 0.8446, 0.9859], ["Te", 0.831, 0.8462, 0.1189], ["Mo", 0.3307, 0.5122, 0.0526], ["Te", 0.9978, 0.1793, 0.9856], ["Te", 0.9976, 0.1782, 0.1174], ["Mo", 0.4983, 0.8457, 0.0523], ["Te", 0.165, 0.5127, 0.9857], ["Te", 0.164, 0.5114, 0.1193], ["Mo", 0.497, 0.3447, 0.0525], ["Te", 0.1639, 0.0099, 0.9864], ["Te", 0.1654, 0.0123, 0.1178], ["Mo", 0.6643, 0.6789, 0.0524], ["Te", 0.3309, 0.346, 0.9861], ["Te", 0.33, 0.3448, 0.1191], ["Mo", 0.8307, 0.0119, 0.0517], ["Te", 0.4976, 0.6782, 0.9857], ["Te", 0.4977, 0.6791, 0.1189], ["Mo", 0.6643, 0.1789, 0.052], ["Te", 0.3308, 0.8444, 0.9858], ["Te", 0.3317, 0.8458, 0.119], ["Mo", 0.8309, 0.5121, 0.0523], ["Te", 0.4977, 0.179, 0.9854], ["Te", 0.498, 0.1786, 0.1191], ["Mo", 0.9969, 0.8447, 0.0525], ["Te", 0.664, 0.5119, 0.9858], ["Te", 0.6639, 0.5117, 0.1187], ["Mo", 0.9983, 0.3463, 0.0521], ["Te", 0.664, 0.0117, 0.9855], ["Te", 0.6652, 0.0129, 0.1189], ["B", 0.9455, 0.0664, 0.8628], ["O", 0.907, 0.8053, 0.6144], ["O", 0.2595, 0.9615, 0.457], ["O", 0.0262, 0.5773, 0.3477], ["O", 0.9476, 0.6424, 0.6817], ["O", 0.9286, 0.2075, 0.521], ["O", 0.8328, 0.8531, 0.2513], ["O", 0.2019, 0.9876, 0.7536], ["B", 0.1064, 0.1076, 0.3424], ["O", 0.7081, 0.1272, 0.5289], ["B", 0.3443, 0.9167, 0.2817], ["O", 0.396, 0.815, 0.7753], ["B", 0.6636, 0.3163, 0.3619], ["O", 0.2487, 0.4315, 0.7627], ["O", 0.1751, 0.829, 0.5386], ["O", 0.5838, 0.1323, 0.625], ["O", 0.9644, 0.3214, 0.7939], ["O", 0.0238, 0.331, 0.3998], ["B", 0.8197, 0.6181, 0.8464], ["O", 0.7631, 0.5392, 0.8088], ["B", 0.7766, 0.4971, 0.4119], ["O", 0.96, 0.792, 0.2969], ["B", 0.9565, 0.1936, 0.235], ["B", 0.259, 0.5198, 0.4939], ["O", 0.2669, 0.1155, 0.8741], ["O", 0.1338, 0.2393, 0.4363], ["B", 0.1509, 0.8641, 0.5827], ["B", 0.6633, 0.1962, 0.6663], ["O", 0.107, 0.7433, 0.8075], ["B", 0.9746, 0.6925, 0.4535], ["O", 0.0883, 0.6957, 0.4459], ["O", 0.8145, 0.9975, 0.8587], ["O", 0.0374, 0.0298, 0.7456], ["O", 0.0079, 0.8323, 0.7193], ["B", 0.9298, 0.0181, 0.7616], ["B", 0.233, 0.5303, 0.8523], ["Hf", 0.2808, 0.3904, 0.6952], ["O", 0.2562, 0.6199, 0.515], ["O", 0.6582, 0.3138, 0.4728], ["O", 0.8604, 0.2201, 0.2311], ["B", 0.0375, 0.7422, 0.704], ["O", 0.5826, 0.6244, 0.6205], ["B", 0.5724, 0.2287, 0.4423], ["O", 0.6441, 0.8934, 0.7992], ["O", 0.546, 0.7049, 0.2952], ["O", 0.6671, 0.1271, 0.7044], ["B", 0.9404, 0.8474, 0.2559], ["O", 0.6637, 0.2023, 0.2494], ["Hf", 0.9596, 0.3951, 0.3466], ["Hf", 0.6121, 0.2114, 0.5386], ["Hf", 0.3942, 0.4686, 0.8037], ["B", 0.3765, 0.7082, 0.7992], ["O", 0.7836, 0.4047, 0.3829], ["B", 0.8231, 0.9597, 0.2462], ["B", 0.872, 0.9833, 0.4706], ["O", 0.9927, 0.5212, 0.8072], ["O", 0.411, 0.9905, 0.725], ["O", 0.2232, 0.1597, 0.4883], ["O", 0.2729, 0.8235, 0.3138], ["B", 0.7653, 0.8298, 0.4006], ["O", 0.1656, 0.836, 0.6287], ["Hf", 0.6281, 0.7242, 0.7507], ["O", 0.3841, 0.3703, 0.3349], ["O", 0.3915, 0.3334, 0.8603], ["O", 0.7361, 0.6392, 0.737], ["B", 0.2365, 0.2184, 0.4441], ["O", 0.2753, 0.6487, 0.8308], ["O", 0.1235, 0.1918, 0.5862], ["B", 0.3791, 0.2131, 0.8585], ["O", 0.613, 0.4114, 0.7495], ["B", 0.9988, 0.9227, 0.6122], ["B", 0.0728, 0.2553, 0.3953], ["B", 0.6625, 0.8467, 0.6679], ["O", 0.2133, 0.4087, 0.5168], ["O", 0.7103, 0.9539, 0.2482], ["O", 0.0213, 0.9862, 0.333], ["O", 0.9369, 0.6395, 0.8617], ["O", 0.4611, 0.9381, 0.2701], ["B", 0.5903, 0.2378, 0.2756], ["O", 0.8145, 0.2517, 0.3137], ["O", 0.392, 0.3424, 0.75], ["B", 0.7801, 0.2229, 0.2658], ["B", 0.3125, 0.6316, 0.6367], ["O", 0.0768, 0.4136, 0.295], ["O", 0.2689, 0.7179, 0.6378], ["Hf", 0.2509, 0.7612, 0.4871], ["O", 0.8702, 0.5827, 0.4396], ["B", 0.0211, 0.4325, 0.8198], ["O", 0.3073, 0.5335, 0.4459], ["O", 0.0182, 0.0208, 0.6405], ["B", 0.4931, 0.3239, 0.7414], ["O", 0.735, 0.7147, 0.421], ["O", 0.0057, 0.0151, 0.887], ["O", 0.6429, 0.3239, 0.3134], ["O", 0.3145, 0.4923, 0.8665], ["B", 0.965, 0.2129, 0.7991], ["O", 0.4527, 0.6604, 0.7898], ["O", 0.9128, 0.1218, 0.7628], ["O", 0.467, 0.2043, 0.7282], ["O", 0.5018, 0.5914, 0.7023], ["O", 0.2559, 0.5225, 0.6608], ["B", 0.0138, 0.6337, 0.8258], ["O", 0.2322, 0.1512, 0.3398], ["O", 0.3165, 0.5767, 0.3609], ["O", 0.1057, 0.4514, 0.8573], ["O", 0.9771, 0.7946, 0.4734], ["B", 0.7609, 0.9356, 0.8158], ["O", 0.7829, 0.0052, 0.4901], ["O", 0.293, 0.9856, 0.2604], ["O", 0.7707, 0.6834, 0.8706], ["O", 0.4706, 0.1962, 0.2616], ["B", 0.0988, 0.15, 0.6337], ["O", 0.0801, 0.8456, 0.3709], ["O", 0.2721, 0.4641, 0.2583], ["O", 0.4784, 0.2038, 0.8427], ["O", 0.7184, 0.506, 0.6392], ["O", 0.6998, 0.3598, 0.5791], ["O", 0.5727, 0.2273, 0.3914], ["B", 0.5043, 0.5381, 0.6569], ["B", 0.0846, 0.9506, 0.7397], ["O", 0.0994, 0.9445, 0.5755], ["O", 0.3331, 0.2604, 0.4121], ["O", 0.0817, 0.2847, 0.2313], ["O", 0.1628, 0.7605, 0.7065], ["B", 0.8064, 0.1148, 0.5147], ["O", 0.5847, 0.5674, 0.7963], ["Hf", 0.0962, 0.2273, 0.52], ["O", 0.4159, 0.9169, 0.4819], ["Hf", 0.3966, 0.5286, 0.3115], ["O", 0.4347, 0.1076, 0.5676], ["B", 0.2037, 0.7667, 0.657], ["O", 0.4174, 0.6711, 0.6068], ["O", 0.1442, 0.2271, 0.6728], ["Hf", 0.2618, 0.8724, 0.7777], ["O", 0.8524, 0.9351, 0.4234], ["O", 0.5945, 0.8624, 0.705], ["O", 0.0101, 0.1827, 0.8413], ["B", 0.6734, 0.5318, 0.7736], ["B", 0.0242, 0.8747, 0.3349], ["Hf", 0.5705, 0.9872, 0.751], ["O", 0.6282, 0.8369, 0.6189], ["O", 0.7261, 0.3237, 0.6642], ["O", 0.6675, 0.5004, 0.4022], ["O", 0.7432, 0.8098, 0.6859], ["O", 0.8352, 0.907, 0.7832], ["O", 0.9857, 0.0207, 0.494], ["B", 0.3846, 0.0037, 0.4677], ["B", 0.6189, 0.7244, 0.335], ["O", 0.3534, 0.982, 0.8353], ["O", 0.2818, 0.7052, 0.4154], ["O", 0.4751, 0.1288, 0.4679], ["O", 0.5683, 0.0843, 0.8102], ["O", 0.031, 0.8951, 0.2199], ["O", 0.5825, 0.6083, 0.3596], ["B", 0.4601, 0.1057, 0.6161], ["O", 0.7123, 0.8331, 0.3556], ["B", 0.4704, 0.089, 0.8296], ["O", 0.424, 0.4167, 0.6495], ["B", 0.3202, 0.2651, 0.361], ["O", 0.0622, 0.1894, 0.3532], ["B", 0.6602, 0.6059, 0.3963], ["O", 0.9329, 0.0727, 0.2392], ["B", 0.304, 0.6058, 0.4082], ["B", 0.5414, 0.7106, 0.613], ["Hf", 0.1575, 0.7363, 0.3685], ["B", 0.3485, 0.112, 0.2501], ["O", 0.3794, 0.0867, 0.6541], ["B", 0.1437, 0.3896, 0.2612], ["Hf", 0.116, 0.9567, 0.4973], ["B", 0.4157, 0.096, 0.7032], ["Hf", 0.8041, 0.6735, 0.6663], ["B", 0.7151, 0.3975, 0.6273], ["O", 0.2822, 0.1594, 0.2274], ["H", 0.1934, 0.0999, 0.2243], ["H", 0.1036, 0.8888, 0.2298], ["H", 0.6416, 0.8731, 0.259], ["H", 0.5121, 0.008, 0.2485], ["H", 0.2704, 0.0386, 0.8663], ["H", 0.834, 0.7476, 0.8913], ["H", 0.3308, 0.3372, 0.8825], ["H", 0.0969, 0.0634, 0.8826]]}, "structure_after_r2scan": {"lattice_angstrom": [[12.271, 0.0, 0.0], [-6.135, 10.627, 0.0], [0.0, 0.0, 27.018]], "sites_fractional": [["Mo", 0.1386, 0.6794, 0.0535], ["Te", 0.8045, 0.3461, 0.9853], ["Te", 0.8044, 0.3452, 0.1197], ["Mo", 0.3063, 0.0113, 0.0535], ["Te", 0.9709, 0.6787, 0.9871], ["Te", 0.97, 0.6768, 0.1197], ["Mo", 0.1383, 0.1795, 0.0524], ["Te", 0.8036, 0.8435, 0.9865], ["Te", 0.8032, 0.8454, 0.12], ["Mo", 0.3043, 0.5117, 0.0529], ["Te", 0.97, 0.1791, 0.9862], ["Te", 0.9698, 0.1783, 0.1175], ["Mo", 0.4704, 0.8451, 0.0531], ["Te", 0.1385, 0.5138, 0.9864], ["Te", 0.1375, 0.5114, 0.1197], ["Mo", 0.4701, 0.3447, 0.0531], ["Te", 0.1379, 0.0093, 0.9881], ["Te", 0.1386, 0.0133, 0.1187], ["Mo", 0.6373, 0.6783, 0.0533], ["Te", 0.3041, 0.3454, 0.9864], ["Te", 0.3036, 0.345, 0.1198], ["Mo", 0.8025, 0.0102, 0.0524], ["Te", 0.4712, 0.6787, 0.9863], ["Te", 0.4705, 0.6782, 0.1198], ["Mo", 0.6394, 0.1794, 0.0525], ["Te", 0.3043, 0.8449, 0.9863], ["Te", 0.3049, 0.845, 0.1204], ["Mo", 0.8034, 0.5103, 0.053], ["Te", 0.4712, 0.1783, 0.9866], ["Te", 0.4733, 0.179, 0.1195], ["Mo", 0.9693, 0.844, 0.0539], ["Te", 0.6369, 0.5114, 0.9864], ["Te", 0.6369, 0.5111, 0.1197], ["Mo", 0.9703, 0.3468, 0.0525], ["Te", 0.6365, 0.011, 0.9858], ["Te", 0.6376, 0.0122, 0.1194], ["B", 0.9397, 0.0664, 0.8633], ["O", 0.9089, 0.8018, 0.6148], ["O", 0.2742, 0.9673, 0.4574], ["O", 0.0394, 0.5793, 0.3486], ["O", 0.9451, 0.6329, 0.6821], ["O", 0.9443, 0.2154, 0.5175], ["O", 0.8285, 0.8431, 0.2585], ["O", 0.1946, 0.9823, 0.7512], ["B", 0.135, 0.116, 0.3418], ["O", 0.7241, 0.1357, 0.528], ["B", 0.3553, 0.9121, 0.2802], ["O", 0.3934, 0.8147, 0.7732], ["B", 0.6819, 0.3239, 0.362], ["O", 0.2479, 0.433, 0.7611], ["O", 0.1909, 0.8353, 0.5384], ["O", 0.5907, 0.1351, 0.6232], ["O", 0.9549, 0.3169, 0.7924], ["O", 0.043, 0.3343, 0.3982], ["B", 0.8172, 0.6236, 0.8447], ["O", 0.7546, 0.5334, 0.8107], ["B", 0.7944, 0.505, 0.4112], ["O", 0.9602, 0.7887, 0.3043], ["B", 0.961, 0.1821, 0.2372], ["B", 0.2721, 0.5227, 0.4947], ["O", 0.2605, 0.1144, 0.8737], ["O", 0.1547, 0.2458, 0.4356], ["B", 0.1545, 0.86, 0.5821], ["B", 0.6647, 0.1962, 0.6663], ["O", 0.0998, 0.7394, 0.8036], ["B", 0.991, 0.6995, 0.453], ["O", 0.1038, 0.7012, 0.4461], ["O", 0.8086, 0.9994, 0.8594], ["O", 0.0245, 0.0181, 0.7447], ["O", 0.002, 0.8235, 0.7173], ["B", 0.9197, 0.0105, 0.7622], ["B", 0.2259, 0.5302, 0.8501], ["Hf", 0.2848, 0.3911, 0.6949], ["O", 0.2696, 0.6235, 0.5151], ["O", 0.6698, 0.3205, 0.4733], ["O", 0.8662, 0.2109, 0.2353], ["B", 0.035, 0.734, 0.7037], ["O", 0.5896, 0.6284, 0.6221], ["B", 0.5872, 0.2343, 0.4419], ["O", 0.6357, 0.8905, 0.8013], ["O", 0.5507, 0.7111, 0.295], ["O", 0.6635, 0.1246, 0.7042], ["B", 0.9342, 0.8334, 0.2611], ["O", 0.6695, 0.1937, 0.2541], ["Hf", 0.971, 0.3956, 0.3469], ["Hf", 0.6249, 0.2169, 0.5388], ["Hf", 0.3888, 0.4672, 0.8045], ["B", 0.3718, 0.7067, 0.7973], ["O", 0.8009, 0.4102, 0.3841], ["B", 0.8226, 0.9501, 0.248], ["B", 0.8868, 0.9915, 0.4681], ["O", 0.9819, 0.5172, 0.8064], ["O", 0.4075, 0.9896, 0.7244], ["O", 0.2405, 0.166, 0.4895], ["O", 0.2806, 0.8159, 0.3112], ["B", 0.7798, 0.8404, 0.397], ["O", 0.1605, 0.8245, 0.6278], ["Hf", 0.6263, 0.723, 0.7524], ["O", 0.4055, 0.3782, 0.3372], ["O", 0.3854, 0.3318, 0.8607], ["O", 0.7337, 0.6361, 0.7381], ["B", 0.2574, 0.2265, 0.4453], ["O", 0.2683, 0.6479, 0.8273], ["O", 0.127, 0.1853, 0.5852], ["B", 0.3725, 0.2115, 0.8581], ["O", 0.609, 0.4081, 0.7496], ["B", 0.0025, 0.9181, 0.6124], ["B", 0.0965, 0.2625, 0.3937], ["B", 0.6689, 0.85, 0.6699], ["O", 0.2276, 0.4124, 0.5182], ["O", 0.7117, 0.9483, 0.2472], ["O", 0.0486, 0.9954, 0.3317], ["O", 0.934, 0.6443, 0.8598], ["O", 0.4712, 0.9307, 0.2693], ["B", 0.6019, 0.2377, 0.2791], ["O", 0.8236, 0.2477, 0.3175], ["O", 0.3887, 0.3403, 0.7498], ["B", 0.7872, 0.2153, 0.2695], ["B", 0.3188, 0.6327, 0.6361], ["O", 0.0812, 0.4129, 0.2937], ["O", 0.2759, 0.7193, 0.6391], ["Hf", 0.2649, 0.7647, 0.487], ["O", 0.8856, 0.5898, 0.44], ["B", 0.0123, 0.4292, 0.8181], ["O", 0.3189, 0.5339, 0.4466], ["O", 0.0269, 0.0174, 0.641], ["B", 0.4893, 0.3215, 0.7406], ["O", 0.7603, 0.7266, 0.415], ["O", 0.998, 0.0117, 0.886], ["O", 0.6639, 0.3336, 0.3135], ["O", 0.3085, 0.4945, 0.8649], ["B", 0.9576, 0.2094, 0.7988], ["O", 0.4487, 0.6593, 0.7887], ["O", 0.9052, 0.1157, 0.763], ["O", 0.4616, 0.2044, 0.7232], ["O", 0.5008, 0.5914, 0.7022], ["O", 0.2599, 0.5207, 0.6579], ["B", 0.0064, 0.6317, 0.8239], ["O", 0.2601, 0.1568, 0.343], ["O", 0.3278, 0.5735, 0.3615], ["O", 0.0993, 0.4499, 0.8543], ["O", 0.9938, 0.8021, 0.4728], ["B", 0.7529, 0.9333, 0.818], ["O", 0.7975, 0.0113, 0.4893], ["O", 0.3065, 0.9844, 0.2613], ["O", 0.7744, 0.6998, 0.8634], ["O", 0.48, 0.1958, 0.2699], ["B", 0.1048, 0.1464, 0.6334], ["O", 0.1022, 0.8531, 0.3718], ["O", 0.2767, 0.4543, 0.2616], ["O", 0.4709, 0.2026, 0.8404], ["O", 0.7179, 0.5057, 0.6402], ["O", 0.7102, 0.3642, 0.5798], ["O", 0.5899, 0.2343, 0.3911], ["B", 0.5082, 0.5392, 0.6574], ["B", 0.0758, 0.9428, 0.7382], ["O", 0.1012, 0.9384, 0.5748], ["O", 0.3571, 0.2704, 0.4149], ["O", 0.087, 0.2719, 0.2354], ["O", 0.1613, 0.7552, 0.7059], ["B", 0.8214, 0.1221, 0.5129], ["O", 0.579, 0.564, 0.7961], ["Hf", 0.1099, 0.2312, 0.5195], ["O", 0.43, 0.919, 0.4796], ["Hf", 0.4089, 0.5298, 0.3106], ["O", 0.4438, 0.1088, 0.5645], ["B", 0.2038, 0.7614, 0.6572], ["O", 0.4257, 0.6758, 0.6069], ["O", 0.15, 0.2261, 0.6716], ["Hf", 0.2572, 0.8703, 0.7772], ["O", 0.8654, 0.9458, 0.4205], ["O", 0.5993, 0.8648, 0.7063], ["O", 0.0042, 0.1818, 0.8408], ["B", 0.6683, 0.5272, 0.7745], ["B", 0.041, 0.8794, 0.3367], ["Hf", 0.5664, 0.9851, 0.7519], ["O", 0.6352, 0.841, 0.6206], ["O", 0.7269, 0.3239, 0.6653], ["O", 0.6872, 0.5098, 0.3991], ["O", 0.7482, 0.8118, 0.6881], ["O", 0.8251, 0.9017, 0.785], ["O", 0.0014, 0.0274, 0.4905], ["B", 0.3997, 0.0074, 0.4666], ["B", 0.6285, 0.7329, 0.3332], ["O", 0.348, 0.9802, 0.8341], ["O", 0.2954, 0.7058, 0.4155], ["O", 0.4906, 0.1317, 0.4663], ["O", 0.5632, 0.0838, 0.8097], ["O", 0.0139, 0.8649, 0.2221], ["O", 0.6029, 0.617, 0.3555], ["B", 0.4662, 0.1045, 0.6135], ["O", 0.7166, 0.8429, 0.3551], ["B", 0.4641, 0.0883, 0.8285], ["O", 0.4298, 0.4176, 0.6492], ["B", 0.3454, 0.2729, 0.3634], ["O", 0.0927, 0.2004, 0.3514], ["B", 0.6828, 0.6165, 0.3915], ["O", 0.9349, 0.0602, 0.2407], ["B", 0.3158, 0.6052, 0.4085], ["B", 0.5493, 0.7149, 0.6142], ["Hf", 0.1724, 0.7374, 0.3678], ["B", 0.3615, 0.1117, 0.2532], ["O", 0.3824, 0.0802, 0.6506], ["B", 0.1478, 0.3806, 0.2625], ["Hf", 0.1315, 0.9628, 0.4973], ["B", 0.4144, 0.0934, 0.7006], ["Hf", 0.8053, 0.6727, 0.6685], ["B", 0.7191, 0.3993, 0.6285], ["O", 0.2977, 0.1615, 0.2306], ["H", 0.2135, 0.1006, 0.2202], ["H", 0.0854, 0.8541, 0.2287], ["H", 0.6395, 0.8683, 0.2568], ["H", 0.5251, 0.0013, 0.2484], ["H", 0.263, 0.0367, 0.8676], ["H", 0.8382, 0.7663, 0.8835], ["H", 0.3313, 0.3376, 0.8859], ["H", 0.0895, 0.0603, 0.8836]]}, "definitions": "The barrier for holes is the channel's valence edge less the insulator's, and that for electrons is the insulator's conduction edge less the channel's. By our own rule, the glass's valence edge passes over one filled level for every 20 anions, which in oxides usually puts it 0.2 to 0.7 eV under the highest, and with nitrogen can put it further. Its conduction edge passes over up to as many empty levels that are spread over fewer than ten atoms.", "run_times": ["r²SCAN and HSE06 on the channel in our DFT code, 2 runs (3 to 12 atoms): 17 to 235 s each on 16 vCPUs (AMD EPYC, Intel Xeon).", "melt, quench and vibrations of the glass with PET-MAD, 6 runs (117 atoms): 2,475 to 3,810 s each on 4 vCPUs (AMD EPYC).", "r²SCAN relaxation of the glass in our DFT code, 6 runs (117 atoms): 193 to 796 s each on 16 vCPUs (AMD EPYC).", "levels of the glass in our DFT code, once with HSE06 and twice with dielectric-dependent PBE0, 6 runs (117 atoms): 282 to 565 s each on 16 vCPUs (AMD EPYC, Intel Xeon).", "melt and quench of the film with PET-MAD, 16 runs (181 atoms): 1,785 to 5,230 s each on 4 vCPUs (AMD EPYC, Intel Xeon).", "relaxation of the sheet on the film with PET-MAD and D3, 16 runs (217 atoms): 656 to 1,534 s each on 4 vCPUs (AMD EPYC).", "r²SCAN+rVV10 relaxation of the stack in our DFT code, 16 runs (217 atoms): 129 to 228 s each on 16 vCPUs (AMD EPYC, Intel Xeon)."]}